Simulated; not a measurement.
{"formula": "Y2O2(CN2)", "space_group": "P-3m1", "property": "phonon spectrum", "method": {"name": "harmonic phonons by finite displacements in r²SCAN", "program": "The DFT code for the forces and phonopy 4.13 for the interpolation, with our own scripts for the force constants and sums", "known_error": "In our tests of r²SCAN on insulators without moments, the highest optical frequency at Γ, without any longitudinal shift, was typically 1.3% from the measured one (91 crystals) and the entropy at 298 K 1.2% (62), with nine in ten within about 6 and 4%, but one soft polar mode was 30% too low."}, "notes": ["The force constants are from frozen waves at 8 distinct wavevectors, on a superlattice that is at least 14 Å across.", "The LO–TO splitting is from Born charges and ε∞ found by perturbation theory with r²SCAN.", "The optical frequencies at Γ are without the shift of the longitudinal modes.", "The sums over the modes are given whether or not the crystal survives to each temperature, and leave out anharmonicity and thermal expansion.", "An instability between the calculated wavevectors could be missed, as could a weak one to a uniform strain.", "The Debye temperature is that of a Debye spectrum with the same mean frequency, and can lie far from the usual one, which rests on the sound waves.", "The dispersion's lines are in the reciprocal axes of the conventional cell, and run from Γ up to the wave that doubles the primitive cell. A point with * is interpolated, which is least sure for the lowest branches, and can make a real mode imaginary. At ζ = 0 the longitudinal modes have their shift for that direction.", "The remaining notes are on the crystal's structure and ground state.", "The gap in r²SCAN is typically 20 to 30% too narrow, by our tests."], "values": {"has_imaginary_modes": false, "highest_frequency_cm-1": 2229, "optical_frequencies_at_gamma_cm-1": [121, 121, 203, 203, 222, 222, 252, 268, 422, 422, 447, 480, 480, 480, 654, 654, 1328, 2135], "highest_longitudinal_frequency_at_gamma_cm-1": 2229, "frequencies_at_zone_boundary_cm-1": {"A": [20, 20, 117, 117, 134, 175, 203, 203, 222, 222, 356, 423, 423, 480, 480, 480, 573, 654, 654, 1328, 2229], "M": [124, 153, 164, 173, 202, 204, 231, 238, 242, 279, 285, 382, 382, 396, 485, 536, 579, 658, 672, 1325, 2053], "L": [124, 134, 170, 174, 201, 208, 233, 238, 240, 272, 301, 373, 381, 406, 485, 540, 573, 658, 672, 1325, 2054]}, "dispersion_cm-1": {"(ζ, 0, 0)": {"ζ = 0": [0, 0, 0, 121, 121, 203, 222, 222, 251, 252, 268, 422, 447, 480, 480, 480, 573, 654, 670, 1328, 2135], "ζ = 1/8*": [31, 44, 86, 130, 150, 203, 224, 228, 236, 257, 267, 418, 419, 467, 480, 507, 577, 655, 670, 1327, 2120], "ζ = 1/4": [81, 83, 150, 159, 194, 204, 214, 227, 243, 254, 264, 390, 402, 440, 483, 532, 579, 656, 670, 1326, 2089], "ζ = 3/8*": [113, 125, 166, 180, 203, 204, 226, 230, 244, 268, 274, 378, 386, 413, 486, 539, 578, 658, 671, 1325, 2063], "ζ = 1/2": [124, 153, 164, 173, 202, 204, 231, 238, 242, 279, 285, 382, 382, 396, 485, 536, 579, 658, 672, 1325, 2053]}, "(ζ, ζ, 0)": {"ζ = 0": [0, 0, 0, 121, 121, 203, 222, 222, 251, 252, 268, 422, 447, 480, 480, 480, 573, 654, 670, 1328, 2135], "ζ = 1/6*": [93, 104, 161, 173, 199, 209, 209, 231, 245, 255, 260, 383, 402, 430, 484, 542, 573, 658, 670, 1326, 2079], "ζ = 1/4": [134, 150, 166, 202, 202, 215, 229, 234, 248, 265, 270, 369, 382, 397, 496, 555, 560, 662, 669, 1325, 2053], "ζ = 1/3*": [153, 153, 173, 201, 201, 237, 237, 237, 246, 268, 268, 372, 374, 374, 504, 556, 556, 666, 666, 1324, 2045], "ζ = 1/2": [124, 153, 164, 173, 202, 204, 231, 238, 242, 279, 285, 382, 382, 396, 485, 536, 579, 658, 672, 1325, 2053]}, "(0, 0, ζ)": {"ζ = 0": [0, 0, 0, 121, 121, 203, 203, 222, 222, 252, 332, 422, 422, 480, 480, 480, 573, 654, 654, 1328, 2229], "ζ = 1/8*": [8, 8, 39, 120, 120, 203, 203, 222, 222, 243, 337, 423, 423, 480, 480, 480, 573, 654, 654, 1328, 2229], "ζ = 1/4*": [14, 14, 77, 119, 119, 203, 203, 221, 222, 222, 346, 423, 423, 480, 480, 480, 573, 654, 654, 1328, 2229], "ζ = 3/8*": [18, 18, 112, 117, 117, 194, 203, 203, 222, 222, 353, 423, 423, 480, 480, 480, 573, 654, 654, 1328, 2229], "ζ = 1/2": [20, 20, 117, 117, 134, 175, 203, 203, 222, 222, 356, 423, 423, 480, 480, 480, 573, 654, 654, 1328, 2229]}}, "density_of_states": {"bin_width_cm-1": 200, "percent_of_modes": [20, 40, 20, 10, 0, 0, 5, 0, 0, 0, 5, 0]}, "mean_frequency_cm-1": 462, "mean_frequency_by_element_cm-1": {"Y": 196, "C": 855, "O": 439, "N": 556}, "debye_temperature_of_the_mean_frequency_K": 887, "widest_gap_cm-1": 717, "branch_groups": [{"branches": 11, "range_cm-1": [0, 356], "kinetic_energy_percent": {"Y": 52, "N": 34}}, {"branches": 6, "range_cm-1": [365, 582], "kinetic_energy_percent": {"O": 90}}, {"branches": 2, "range_cm-1": [654, 672], "kinetic_energy_percent": {"C": 65, "N": 34}}, {"branches": 1, "range_cm-1": [1323, 1328], "kinetic_energy_percent": {"N": 100}}, {"branches": 1, "range_cm-1": [2045, 2229], "kinetic_energy_percent": {"C": 71, "N": 29}}], "zero_point_energy_meV_per_atom": 86.0, "vibrational_free_energy_meV_per_atom": {"50 K": 86, "100 K": 85, "200 K": 77, "298 K": 61, "600 K": -19, "1000 K": -178}, "vibrational_entropy_J_per_K_mol_atoms": {"50 K": 0.8, "100 K": 4.0, "200 K": 11.6, "298 K": 18.1, "600 K": 32.2, "1000 K": 43.8}, "isochoric_heat_capacity_J_per_K_mol_atoms": {"50 K": 2.1, "100 K": 7.5, "200 K": 14.5, "298 K": 18.0, "600 K": 21.9, "1000 K": 23.5}, "isochoric_specific_heat_at_298_K_J_per_g_K": 0.503, "mean_on_site_force_constant_N_per_m": {"Y": 243, "C": 871, "O": 194, "N": 490}, "rms_displacement_along_one_axis_at_298_K_Å": {"Y": 0.069, "C": 0.084, "O": 0.079, "N": 0.1}, "rms_displacement_along_one_axis_at_0_K_Å": {"Y": 0.035, "C": 0.057, "O": 0.053, "N": 0.064}, "rms_displacement_by_axis_at_298_K_Å": {"Y": {"c": 0.069, "perpendicular to c": 0.07}, "C": {"c": 0.073, "perpendicular to c": 0.089}, "O": {"c": 0.08, "perpendicular to c": 0.079}, "N": {"c": 0.075, "perpendicular to c": 0.11}}}, "structure": {"cell": {"a": 3.708, "c": 8.18}, "sites": [["Y", "2d", "1/3", "2/3", 0.3226], ["C", "1a", 0, 0, 0], ["O", "2d", "1/3", "2/3", 0.6033], ["N", "2c", 0, 0, 0.15]], "relaxed_in": "r²SCAN", "starting_structure": "a calculated one from the Materials Project"}, "ground_state": {"method": "r²SCAN", "program": "dft", "energy_above_hull_meV_per_atom": 0, "magnetic_order": "none"}, "notes_on_the_results": {"notes": ["The zone's boundary is listed only where a wave doubles the cell. The softest mode there has 74% of its kinetic energy on Y, 13% on O and 13% on N, and moves the atoms mostly perpendicular to c."]}, "run_times": {"this_property": ["r²SCAN single point, 29 runs: from 7 s (7 atoms, 192 k-points) to 57 s (14 atoms, 96 k-points) on 4 vCPUs, summing to 12 min.", "r²SCAN single point, 26 runs (28 atoms, 48 k-points): 10 to 17 s each on 16 vCPUs (AMD EPYC), summing to 5.9 min.", "r²SCAN DFPT permittivity and Born charges with their ground state (7 atoms, 108 k-points, further k-points of its own for the field's response): 13 s on 4 vCPUs (AMD EPYC).", "phonopy, phonon spectrum and thermal properties from given force constants (7 atoms): 3 s on 4 vCPUs (AMD EPYC).", "phonopy, phonon density of states from given force constants (7 atoms): 2 s on 4 vCPUs (AMD EPYC).", "phonopy, phonon dispersion from given force constants (7 atoms): 2 s on 4 vCPUs (AMD EPYC).", "Together these used 2.4 vCPU-hours."]}}